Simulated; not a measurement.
{"formula": "Ca2AuBi", "space_group": "P4/mmm", "property": "relaxed structure and formation energy", "method": {"name": "r²SCAN+rVV10", "program": "our DFT code"}, "notes": ["A learned potential took the relaxation's first steps, and DFT finished it. No distortion of lower symmetry was looked for, except any that an order of spins or orbitals brings, so the crystal may be unstable against one.", "The values with spin–orbit coupling rest on a further run, with no atom moved. All the others leave it out. In our tests on six compounds, our DFT code and VASP differed by 0.01 eV per atom on average in the coupling's effect on the formation energy.", "The hull is built from a list of measured and predicted phases of these elements, in the same method. Most of those were relaxed by a learned potential and then loosely by DFT, which in a few left the potential's cell as it was.", "In our tests the cohesive energies of 22 transition metals missed by 0.4 eV per atom on average, and a compound carries its elements' errors in proportion.", "Without spin–orbit coupling, which lowers free atoms of Tl, Pb, Bi and Po, the cohesive energy is too high.", "The states at the Fermi level are averaged over about 0.1 eV.", "The formation energy is relative to fcc Ca, fcc Au and rhombohedral Bi."], "values": {"formation_energy_eV_per_atom": -0.849, "energy_above_hull_meV_per_atom": 113, "cohesive_energy_eV_per_atom": 3.55, "band_gap_eV": 0.0, "states_at_fermi_level_per_eV_per_atom": 0.27, "unenhanced_sommerfeld_coefficient_mJ_per_K2_per_mol_of_atoms": 0.64, "density_g_per_cm3": 7.58, "volume_Å3_per_atom": 26.62, "magnetic_order": "none", "formation_energy_with_spin_orbit_eV_per_atom": -0.833, "band_gap_with_spin_orbit_eV": 0.0, "states_at_fermi_level_with_spin_orbit_per_eV_per_atom": 0.31, "dimensions_of_bonding": 3, "is_polar": false, "nearest_neighbours_Å": {"Ca–Au": 3.26, "Ca–Bi": 3.26}, "neighbours": {"Ca": "4 Au at 3.26 Å, 4 Bi at 3.26 Å and 6 Ca (4 at 3.75 and 2 at 3.79 Å)", "Au": "8 Ca at 3.26 Å [cube]", "Bi": "8 Ca at 3.26 Å [cube]"}, "shortest_distances_of_other_pairs_Å": {"Au–Bi": 3.75, "Au–Au": 3.79, "Bi–Bi": 3.79}, "lowest_mixture_of_other_formulas": [{"formula": "Ca5AuBi3", "space_group": "Cmc2_1", "share_of_atoms": 0.75, "formation_energy_eV_per_atom": -1.041, "structure_is_from": "our own calculations"}, {"formula": "CaAu2", "space_group": "Imma", "share_of_atoms": 0.25, "formation_energy_eV_per_atom": -0.723, "structure_is_from": "the Materials Project"}], "energy_above_that_mixture_meV_per_atom": 113}, "structure": {"cell": {"a": 5.3, "c": 3.791}, "sites": [["Ca", "2e", 0, 0.5, 0.5], ["Au", "1a", 0, 0, 0], ["Bi", "1c", 0.5, 0.5, 0]], "relaxed_in": "r²SCAN+rVV10", "before_relaxation": {"source": "a calculated one from the Open Quantum Materials Database", "space_group": "P4/mmm", "cell": {"a": 5.315, "c": 3.848}, "sites": [["Ca", "2e", 0, 0.5, 0.5], ["Au", "1a", 0, 0, 0], ["Bi", "1c", 0.5, 0.5, 0]]}}, "notes_on_the_results": {"notes": ["Another structure of this formula, one from our own calculations in space group P2_1/m, lies 102 meV per atom below the crystal. That structure has a formation energy of −0.952 eV per atom and 27.9 Å³ per atom, and is listed with 8 atoms in its primitive cell. On its own mesh of k-points, that structure's gap is 0.9 eV in r²SCAN+rVV10 (a full calculation, which looks between those k-points, may find it up to 1 eV narrower, or closed).", "No moments survive from a start with parallel spins."], "on_the_method": {"known_error": "On compounds with a large volume per atom in our tests, it missed measured formation enthalpies by 0.06 eV per atom and volumes by 1.7% on average. Its competing phases and elements may have used any of our builds. Put on one zero, their energies agreed within 0.13 meV per atom in nine of ten, but about one magnetic run in fifty ended in another state."}}, "run_times": {"relaxation_and_ground_state": ["The learned potential PET-MAD, first guess at the structure, which DFT may not use (4 atoms): 13 s on 4 vCPUs (AMD EPYC).", "Our DFT code, r²SCAN+rVV10 single point, 3 runs (4 atoms): from 7 s (72 k-points, spin-polarised) to 10 s (300 k-points, spin-polarised, light settings) on 4 vCPUs (Intel Xeon), summing to 24 s.", "Our DFT code, r²SCAN+rVV10 relaxation (4 atoms, 350 k-points, 4 steps): 15 s on 4 vCPUs (Intel Xeon).", "Our DFT code, r²SCAN+rVV10 relaxation (4 atoms, 1,944 k-points, 4 steps): 13 s on 16 vCPUs (Intel Xeon).", "Our DFT code, r²SCAN+rVV10 single point with band energies (4 atoms, 432 k-points, bands at 213 k-points): 17 s on 4 vCPUs (Intel Xeon).", "Our DFT code, r²SCAN+rVV10 single point with density of states (4 atoms, 1,458 k-points): 25 s on 4 vCPUs (Intel Xeon).", "Our DFT code, r²SCAN+rVV10+SOC single point with density of states (4 atoms, 1,458 k-points): 29 s on 16 vCPUs (Intel Xeon).", "Together these used 17 vCPU-minutes."]}}